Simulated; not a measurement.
{"formula": "C10H14CdN8O2", "space_group": "P-1", "property": "refractive index and optical absorption", "method": {"name": "r²SCAN+rVV10 by independent particles, moved to HSE06's gap, without excitons, local fields, phonons or spin–orbit coupling", "program": "dft", "known_error": "In our tests on 54 crystals with direct gaps over 1.2 eV, it missed the refractive index measured below the gap by 3% on average, while Abbe numbers were about a quarter too high, and absorption near the edge was often only half the measured."}, "notes": ["Local fields would lower the index and the absorption most for light polarised perpendicular to its chains.", "The onsets share the error of HSE06's gap. In our tests on 19 crystals other than halides to which it gave over 6 eV, HSE06 missed the measured gap, mostly an edge of absorption, by 0.65 eV on average, and was usually too narrow.", "Coordinates of k are in the reciprocal axes of the conventional cell.", "The remaining notes are on the crystal's structure and ground state.", "The gap in r²SCAN+rVV10 is typically 20 to 30% too narrow, by our tests."], "values": {"refractive_index_at_long_wavelengths": 1.68, "electronic_permittivity": 2.83, "refractive_index_at_589_nm": 1.71, "refractive_index_at_589_nm_by_polarisation": {"at 29° from c": 1.57, "at 49° from a": 1.64, "at 16° from b": 1.89}, "birefringence_at_long_wavelengths": 0.293, "birefringence_at_589_nm": 0.318, "abbe_number": 38, "onset_of_direct_absorption_at_1_per_μm_eV": 6.14, "onset_above_band_gap_eV": 0.12, "onset_of_direct_absorption_at_10_per_μm_eV": 6.24, "direct_absorption_at_589_nm_per_μm": 0, "efficiency_of_an_ideal_solar_cell_0.5_μm_thick_by_direct_absorption_percent": 0.0}, "structure": {"cell": {"a": 6.325, "b": 7.507, "c": 8.085, "alpha": 98.9, "beta": 104.1, "gamma": 104.77}, "sites": [["Cd", "1a", 0, 0, 0], ["C", "2i", 0.1452, 0.8107, 0.5404], ["C", "2i", 0.2047, 0.6296, 0.9028], ["C", "2i", 0.2535, 0.3365, 0.8645], ["C", "2i", 0.457, 0.1235, 0.2981], ["C", "2i", 0.4018, 0.6794, 0.4057], ["O", "2i", 0.258, 0.1322, 0.2764], ["N", "2i", 0.1627, 0.762, 0.9663], ["N", "2i", 0.258, 0.1876, 0.8899], ["N", "2i", 0.257, 0.4942, 0.8202], ["N", "2i", 0.3723, 0.7939, 0.5552], ["H", "2i", 0.0233, 0.6718, 0.5231], ["H", "2i", 0.0903, 0.8686, 0.4272], ["H", "2i", 0.1486, 0.9048, 0.6582], ["H", "2i", 0.3003, 0.5313, 0.3834], ["H", "2i", 0.4184, 0.3111, 0.5691], ["H", "2i", 0.3445, 0.7304, 0.2884], ["H", "2i", 0.5047, 0.0433, 0.1953]], "relaxed_in": "r²SCAN+rVV10", "starting_structure": "a measured one from the Crystallography Open Database"}, "ground_state": {"method": "r²SCAN+rVV10", "program": "dft", "energy_above_hull_meV_per_atom": 215, "magnetic_order": "none"}, "notes_on_the_results": {"notes": ["Every transition is moved up by 1.03 eV, which makes the least direct gap 6.12 eV, as in HSE06. The band gap in HSE06 is 6.03 eV, and without phonons nothing is absorbed between the two.", "The transition across r²SCAN+rVV10's least direct gap, at a point near k = (−0.45, 0.2, 0.45), is weak: its Kane energy 2|p|²/m is 0.02 eV, as a mean over polarisations. The first transition at that point whose mean Kane energy is 1 eV or more lies 0.19 eV higher.", "Some polarisation reaches 1 per μm at 6.13 eV, and at 6.28 eV all of them do, a spread of 0.16 eV. The first polarisation lies at 52° from a and the last at 30° from c, 86° apart.", "Up to 13 eV, the mean ε₂, smoothed, has peaks of 4.6 at 6.6 eV, 3.7 at 7.3 eV and 2.1 at 10.3 eV.", "The remaining notes are on the crystal's structure and ground state.", "Its volume ends 10% smaller and its cell's c ends 6% shorter than in the measured structure from which it began. The calculation leaves out thermal and zero-point expansion."]}, "run_times": {"this_property": ["HSE06 single point with band energies (35 atoms, 18 k-points, bands at 8 k-points): 29 s on 16 vCPUs (AMD EPYC).", "r²SCAN+rVV10 single point with independent-particle optics, 2 runs (35 atoms, 60 k-points): 22 s (1 k-point for the optics, 58 empty bands) and 3.2 min (85 empty bands) on 16 vCPUs (AMD EPYC).", "Together these used 66 vCPU-minutes."]}}